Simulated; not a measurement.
{"formula": "Pt2NiSn", "space_group": "P4/mmm", "property": "orbital make-up of the electronic states", "method": {"name": "r²SCAN, with Löwdin's projections of the states", "program": "our DFT code", "known_error": "In our tests on 61 crystals, our DFT code and VASP agreed within 0.05 eV on a centre and 1 point on a share nine times in ten, but another choice of orbitals often changes a share by 10 to 60% of itself, and typically moves a centre by 0.1 eV, or by 0.3 for an early metal's d and 0.7 for a metal's p."}, "notes": ["Our DFT code projects the states on free atoms' orbitals, made orthogonal by Löwdin's method, and our own script averages over energy, so counts and shares are approximate.", "A shell's centre is the mean energy of the middle 80% of its filled states, over all its element's atoms, and its marks are the means around their 10% and 90% points. Its count includes its share of the bonds, so a formally empty shell has one too.", "Energies are from the Fermi level, and states are counted down to −12 eV, or −17 for Sn 5s and Sn 5p. A shell may have gaps between its marks, so its centre is a mean and needn't be a level. Weight in a distant band can pull a mark far out, and the centre too.", "Densities of states are of both spins, and are converged to about 5%, except beside narrow peaks and in dips. Those at the Fermi level are averaged over about 0.1 eV, so beside a steep edge they take in its tail.", "The rest of the states lies in shells that aren't named, such as most elements' outer s, or in no orbital, as between the atoms. Most metals' empty p shells aren't projected on, so their neighbours' counts and shares take in part of that weight.", "These states are calculated without spin–orbit coupling, which would split Pt 5d and Sn 5p."], "caution": "The crystal's structure or ground state is in some doubt; see the notes after the results.", "structure": {"cell": {"a": 3.947, "c": 3.898}, "sites": [["Pt", "2e", 0, 0.5, 0.5], ["Ni", "1a", 0, 0, 0], ["Sn", "1c", 0.5, 0.5, 0]], "relaxed_in": "r²SCAN", "starting_structure": "a calculated one from the Open Quantum Materials Database"}, "values": {"filled_shells": {"Pt 5d": {"electrons_per_atom": 9.1, "centre_eV": -3.72, "lower_mark_eV": -6.0, "upper_mark_eV": -1.4}, "Ni 3d": {"electrons_per_atom": 8.9, "centre_eV": -1.56, "lower_mark_eV": -3.7, "upper_mark_eV": -0.6}, "Sn 5s": {"electrons_per_atom": 1.4, "centre_eV": -8.45, "lower_mark_eV": -10.9, "upper_mark_eV": -1.4}, "Sn 5p": {"electrons_per_atom": 2.6, "centre_eV": -5.17, "lower_mark_eV": -7.7, "upper_mark_eV": -1.9}}, "states_at_the_fermi_level_per_eV_per_atom": 0.25, "mean_states_per_eV_per_atom_in_ranges_from_the_fermi_level": {"−1.5 to 0 eV": 1.29, "−0.3 to 0 eV": 0.41, "0 to 0.3 eV": 0.22, "0 to 1.5 eV": 0.42}, "shares_at_the_fermi_level_percent": {"Ni 3d": 47, "Pt 5d": 45, "Sn 5p": 6, "the rest": 2}, "states_at_the_fermi_level_per_eV_per_atom_of_its_element": {"Pt 5d": 0.22, "Ni 3d": 0.47, "Sn 5s": 0.001, "Sn 5p": 0.06}}, "ground_state": {"method": "r²SCAN", "program": "our DFT code", "energy_above_hull_meV_per_atom": 20, "magnetic_order": "antiferromagnetic"}, "notes_on_the_results": {"notes": ["Within 1.5 eV of the Fermi level the density of states, per eV and atom and averaged over about 0.1 eV, is highest (2.31) at −1.25 eV. It stays above half of that from −1.78 to −0.78 eV, which reaches beyond those 1.5 eV. Within 1.5 eV of the Fermi level it is lowest (0.21) at +0.10 eV.", "The remaining notes are on the crystal's structure and ground state.", "Only some starts reach its moments, and DFT often gives such a metal moments that the real one lacks, so this one's may not be real."]}, "run_times": {"this_property": ["Our DFT code, r²SCAN single point with density of states (8 atoms, 9×9×9 k-mesh, 17×17×17 k-mesh for the density of states, spin-polarised): 46 s on 16 vCPUs (AMD EPYC)."]}}